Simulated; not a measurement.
{"series": "RhCl(CO)2* + H* → Rh(CO)2* + HCl* on Rh(111)", "what_changes": "the layer that covers the face", "about": "These values are gathered from the members' own records, and the series may have further members that aren't given here. A pair of members is compared in the methods that have both. The methods disagree on it if two put it in opposite orders, each by more than any stated margin, and it's otherwise too close to tell if one is within that margin. Signs are counted likewise. A percentage is null where the mean size is within the margin. Agreement between methods doesn't show that they're right.", "quantities": [{"quantity": "the top above the reactants, in eV", "methods_and_checks": ["Plane-wave PAW DFT. rev-vdW-DF2 made the structures and vibrations, from starts that learned potentials proposed, and r²SCAN+rVV10, optB88-vdW and RPBE are single points on those structures. optB88-vdW is close kin to rev-vdW-DF2, so their agreement shows little. RPBE has no dispersion, so it binds large fragments too weakly, to the slab and to each other. A star marks what is adsorbed. Energies are electronic, with no zero-point energy unless they say so. PET-MAD ran with D3 dispersion. A covered cell keeps its whole layer, and no barrier to getting through that is counted. Against 15 barriers of small molecules on Ru, Rh, Ir and NiAl, derived from measurements (three are those of functionals that match molecular beams, one of them RPBE), the mean absolute error was 0.41 eV (46% of the mean size) in rev-vdW-DF2, 0.50 (55%) in r²SCAN+rVV10, 0.35 (39%) in optB88-vdW and 0.16 (18%) in RPBE. On average rev-vdW-DF2 put the 7 from the gas 0.56 eV (77%) too low, the 5 splittings on the surface 0.29 eV (31%) too low and the 3 recombinations 0.28 eV (22%) too high. In rev-vdW-DF2, 29 differences between them of over 0.2 eV (0.87 on average) were 58% off, and 86% had the right sign. So rev-vdW-DF2 missed our pass mark (0.2 eV and 25%, with differences under 50% off and 85% right in sign). RPBE met it. Trends between faces are barely tested. No measured case had a halogen, a precursor or a large ligand, or was on Mo or a silicide. That check is of clean faces. Among spectators only two values were checked, water's binding among O on Ru and CO's barrier to burning among O on Rh (with 0.44 of a layer, against the measured 0.5), and the mean absolute error was 0.18 eV (20% of the mean size) in rev-vdW-DF2, 0.33 (37%) in r²SCAN+rVV10, 0.18 (21%) in optB88-vdW and 0.27 (30%) in RPBE. These are too few for a pass."], "members": [{"member": "H*, 6 in the cell, or 6.0 a nm²", "note": "On the lowest proposed path DFT couldn't converge this step's saddle, so the barrier is only an estimate, which may be too high or too low. Its own record lists doubts.", "rev-vdW-DF2": 1.65, "r²SCAN+rVV10": 1.96, "optB88-vdW": 1.53, "RPBE": 1.05}, {"member": "H*, 12 in the cell, or 11.9 a nm²", "note": "In DFT a rough band between a minimum of the reactants and one of the products showed no saddle above both, so the top is the highest minimum on it.", "rev-vdW-DF2": 1.38, "r²SCAN+rVV10": 1.66, "optB88-vdW": 1.28, "RPBE": 0.82}], "agreement": {"margin": 0.05, "all methods but RPBE": {"on_each_member's_sign": {"agree": 2, "disagree": 0}, "on_each_pair's_order": {"agree": 1, "disagree": 0}}, "all methods": {"on_each_member's_sign": {"agree": 2, "disagree": 0}, "on_each_pair's_order": {"agree": 1, "disagree": 0}}, "r²SCAN+rVV10 against rev-vdW-DF2": {"on_each_member's_sign": {"agree": 2, "disagree": 0}, "on_each_pair's_order": {"agree": 1, "disagree": 0}, "mean_difference": 0.295, "mean_absolute_difference_as_percent_of_the_mean_size": 19.5, "mean_absolute_difference_in_changes_between_members_as_percent_of_their_mean_size": 11.1}, "optB88-vdW against rev-vdW-DF2": {"on_each_member's_sign": {"agree": 2, "disagree": 0}, "on_each_pair's_order": {"agree": 1, "disagree": 0}, "mean_difference": -0.11, "mean_absolute_difference_as_percent_of_the_mean_size": 7.3, "mean_absolute_difference_in_changes_between_members_as_percent_of_their_mean_size": 7.4}, "RPBE against rev-vdW-DF2": {"on_each_member's_sign": {"agree": 2, "disagree": 0}, "on_each_pair's_order": {"agree": 1, "disagree": 0}, "mean_difference": -0.58, "mean_absolute_difference_as_percent_of_the_mean_size": 38.3, "mean_absolute_difference_in_changes_between_members_as_percent_of_their_mean_size": 14.8}}}]}